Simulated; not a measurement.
{"formula": "NaSc2UO6", "space_group": "R3", "property": "band gap", "method": {"name": "HSE06, without phonons or spin–orbit coupling", "program": "dft", "known_error": "We have no test on such magnets, and in our tests on four magnetic dioxides of actinides HSE06 missed the measured gap by 0.3 eV on average."}, "notes": ["The least direct gap is taken within one spin.", "HSE06's band edges were sought on its k-mesh, at points where the ground state's bands lie at or near their edges, and where its own levels pointed to a narrower gap. So a place that symmetry doesn't fix is usually taken from those bands, and is only rough.", "Spin–orbit coupling, which is left out, splits a partly filled f shell, and may change this gap markedly.", "Coordinates of k are in the reciprocal axes of the conventional cell.", "The remaining notes are on the crystal's structure and ground state.", "The ground state's moments on uranium are the spins alone, without the orbital moments that spin–orbit coupling brings. The real moments on uranium, and their order, may be quite different, or they may vanish.", "r²SCAN+U can choose the wrong magnetic order, or give one to a crystal that really has none."], "structure": {"cell": {"a": 5.573, "c": 14.515}, "sites": [["Na", "3a", 0, 0, 0], ["Sc", "3a", 0, 0, 0.2193], ["Sc", "3a", 0, 0, 0.7277], ["U", "3a", 0, 0, 0.5165], ["O", "9b", 0.034, 0.343, 0.7936], ["O", "9b", 0.0844, 0.7217, 0.2846]], "relaxed_in": "r²SCAN+U (U = 1 eV on uranium)", "starting_structure": "a calculated one from the Alexandria database"}, "values": {"band_gap_eV": 3.83, "gap_type": "indirect, but nearly direct", "valence_top_at": "near k = (0.3, 0.4, 0.5)", "conduction_bottom_at": "near k = (0.38, −0.23, 0.69)", "least_direct_gap_eV": 3.86, "least_direct_gap_at": "near k = (0.42, −0.24, 0.88)", "band_gap_with_spin_orbit_eV": null, "sizes_of_the_largest_moments_within_atomic_spheres_μB": {"U": 0.88}}, "ground_state": {"method": "r²SCAN+U", "program": "dft", "energy_above_hull_meV_per_atom": 78, "band_gap_eV": 2.48, "band_gap_with_spin_orbit_eV": 2.22, "magnetic_order": "ferromagnetic"}, "notes_on_the_results": {"notes": ["Both edges belong to the majority spin.", "HSE06 with spin–orbit coupling isn't set up here for magnets. The change that the coupling makes in r²SCAN+U would leave a gap of 3.56 eV, but what it does to this partly filled shell there needn't hold in HSE06."]}, "run_times": {"this_property": ["HSE06 single point with band energies, 2 runs (10 atoms, 4×4×4 k-mesh, bands at 3 k-points, spin-polarised): 95 s to 1.9 min each on 16 vCPUs (Intel Xeon).", "PBEsol+U single point, 2 runs (10 atoms, 25 k-points, spin-polarised): 6 to 7 s each on 4 vCPUs (Intel Xeon).", "PBEsol+U search for the lowest filling of the orbitals (10 atoms, 25 k-points, spin-polarised, light settings): 10 s on 4 vCPUs (Intel Xeon).", "Together these used 58 vCPU-minutes."]}}